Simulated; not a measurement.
{"formula": "CeCuAsH", "space_group": "P-3m1", "property": "electric field gradients and quadrupole couplings", "method": {"name": "r²SCAN", "program": "dft", "known_error": "These runs use the DFT code's usual PAW data, as the ground state did."}, "notes": ["The gradients are for atoms at rest. Vzz is the tensor's principal value of largest size. A coupling is the size of eQVzz/h, for the isotope's tabulated quadrupole moment Q (Stone, IAEA, INDC(NDS)-0833, 2021). A site's number counts its element's sites in the structure's order.", "Spin–orbit coupling is left out, which can move the gradients at and beside Ce. In our tests it moved some heavy elements' by next to nothing, and Bi's in Bi₂Se₃ by over half.", "The gradients are those of the magnetic state, whose order, uneven filling of the orbitals or slight distortion can give a site a gradient or an asymmetry that the structure's symmetry forbids. Where it makes a site's atoms differ, the largest is given. An NQR line leaves out the hyperfine field of that order, which would split it.", "Our tests had no ²H.", "The remaining notes are on the crystal's structure and ground state.", "r²SCAN leaves the 4f electron of trivalent Ce at the Fermi level, which can make an insulator a metal. A partly filled 4f shell has several states in r²SCAN, and a calculation can end in one that is up to 0.1 eV per atom above the lowest.", "r²SCAN can give a metal moments that are too large, or that the real one lacks, and can choose the wrong order."], "caution": "Some of these results are doubtful; see the notes after them.", "structure": {"cell": {"a": 4.135, "c": 8.821}, "sites": [["Ce", "1a", 0, 0, 0], ["Ce", "1b", 0, 0, 0.5], ["Cu", "2d", "1/3", "2/3", 0.2347], ["As", "2d", "1/3", "2/3", 0.7134], ["H", "2d", "1/3", "2/3", 0.0485]], "relaxed_in": "r²SCAN", "starting_structure": "a calculated one, made by putting other elements into a structure from the Materials Project or the Crystallography Open Database and relaxing it with the learned potential PET-OMat"}, "values": {"sites": {"Ce1": {"Vzz_1e21_V_per_m2": null}, "Ce2": {"Vzz_1e21_V_per_m2": null}, "Cu": {"Vzz_1e21_V_per_m2": -1.6, "asymmetry": 0.0, "Vzz_axis": "along c (towards a neighbouring H)", "isotope": "63Cu", "quadrupole_coupling_size_MHz": 8.52, "highest_NQR_line_MHz": 4.26}, "As": {"Vzz_1e21_V_per_m2": -2.57, "asymmetry": 0.0, "isotope": "75As", "quadrupole_coupling_size_MHz": 19.3, "highest_NQR_line_MHz": 9.66}, "H": {"Vzz_1e21_V_per_m2": 0.31, "asymmetry": 0.0, "isotope": "2H", "quadrupole_coupling_size_MHz": 0.021, "highest_NQR_line_MHz": 0.016}}}, "ground_state": {"method": "r²SCAN", "program": "dft", "energy_above_hull_meV_per_atom": 0, "magnetic_order": "ferromagnetic", "kind_of_order_is_decided_in_this_method": false}, "notes_on_the_results": {"notes": ["In 10²¹ V/m², Vzz comes out as +6.11 (asymmetry 0.00) at Ce1 and +0.23 (asymmetry 0.00) at Ce2. That isn't given as a value, since the f shell may be partly filled, and this calculation can't be relied on for which of its orbitals are filled.", "By Löwdin's projections in the DFT code, Cu's d orbitals hold 9.71 electrons, and dxy + dx²−y² − (dxz + dyz)/2 − dz² is 0.00, with z along the axis of Vzz. These counts move charge from anions to cations, so they compare only between sites with like neighbours, and to about 0.03 electron. A positive imbalance makes Vzz more positive, but uneven p orbitals, which aren't counted, often outweigh it.", "At As and H, a coarser mesh of k-points may change the gradient by up to a quarter, or by 0.04 × 10²¹ V/m² where it is small.", "The remaining notes are on the crystal's structure and ground state.", "The magnetic order is undecided, since the lowest states are too close to rank with confidence.", "The magnetic order is in doubt, since the runs that ranked the orders may have filled the orbitals differently.", "The ground state's bands, in r²SCAN, touch or overlap only slightly, and that functional can close a real gap."]}, "run_times": {"this_property": ["r²SCAN single point with electric field gradients, 2 runs (8 atoms, 4,000 k-points, spin-polarised): 2.6 to 3.3 min each on 16 vCPUs (Intel Xeon).", "r²SCAN search for the lowest filling of the orbitals with electric field gradients (8 atoms, 4,000 k-points, spin-polarised): 2.1 min on 16 vCPUs (Intel Xeon).", "r²SCAN single point with electric field gradients on a coarser k-mesh as a check, 2 runs (8 atoms, 1,800 k-points, spin-polarised): 1.8 to 1.9 min each on 4 vCPUs (Intel Xeon).", "r²SCAN search for the lowest filling of the orbitals with electric field gradients on a coarser k-mesh as a check (8 atoms, 1,800 k-points, spin-polarised): 6.3 min on 4 vCPUs (Intel Xeon).", "r²SCAN single point (8 atoms, 882 k-points, spin-polarised): 94 s on 16 vCPUs (Intel Xeon).", "Together these used 3.2 vCPU-hours."]}}